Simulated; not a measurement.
{"conductor": "Mo (bcc)", "boundary": "Σ19 (116)[1-10] symmetric tilt boundary", "disorientation_deg": 26.5, "guest": "B", "series": ["The resistance that guests add to the Σ19 (116)[1-10] symmetric tilt boundary of Mo (bcc)", "The resistance that B adds to conductors' grain boundaries"], "method": "Landauer transmission at zero bias between two semi-infinite perfect crystals, from plane-wave PAW DFT in our DFT code, in r²SCAN, PBEsol and LAK (the meta-GGA of Lebeda, Aschebrock and Kümmel), all on one structure. The junction's potential comes from a slab of 98 atoms, with about 15 Å or more of each crystal, k-points that span 38 Å or more, a Gaussian smearing of 0.1 eV and no search for lower electronic states. Each crystal's potential comes from a bulk run of its own. The plane waves fade out smoothly around 450 eV in r²SCAN, 300 eV in PBEsol and 570 eV in LAK. The conductance per area, G, is averaged over the electrons' energies at 300 K, with the atoms at rest, and is summed over 893 inequivalent k-points in r²SCAN, which the program refined. With G₁ and G₂ the perfect crystals' ballistic conductances, the specific resistance is 1/G − (1/G₁ + 1/G₂)/2, a formula that takes the arriving electrons' directions to be randomised. 1 fΩ m² is 10⁻¹⁵ Ω m². Those sizes and methods are of the cell with 3.27 guests per nm². The clean boundary has the same cutoffs, in its own repeat.", "structure_found_by": "The clean boundary is flat, ordered and at 0 K. 2,052 trials on interatomic potentials, ranked by the learned potential PET-MAD, proposed its forms. r²SCAN relaxed the best in a periodic bicrystal, whose boundaries are about 14 Å apart, and this is the lowest that ended soundly, or the simplest that ties with it. It was then set between two perfect crystals at r²SCAN's lattice, which were held at the offset of that bicrystal's grains, and r²SCAN relaxed the 20 Å between them again, in a slab with about 7 Å or more of each. At 1.63 guests per nm², a learned potential proposed the guest's sites, r²SCAN relaxed 5 of them, and the lowest sound one was taken. Each denser cell starts from that site in a smaller repeat, with no new search, so it needn't be the lowest form at its coverage, and whether it would form wasn't calculated. Every cell was relaxed as a bicrystal with guests at one of its two boundaries, whose grains could part and slide, and then between perfect crystals as the clean one was. The guests are an ordered array, and not a random one. The dilute guest had no moment over 0.1 μB, so no cell has spin.", "tests": "On 15 ordered grain boundaries in 11 conductors, 25 Å of each crystal in the slab changed the resistance by at most 0.5%. Relaxing a region about 10 Å thicker around each of those boundaries changed its resistance by at most 2%. As a second code, SIESTA with TBtrans repeated 200 of our smaller ordered boundaries in PBEsol, on the same structures and by the same formula. Of those, 95 had a guest, and 183 were drawn at random. It gave no result on 2 more. Our DFT code's whole resistance differed from SIESTA's by a median 1.3%, and by at most 20%. In seven null tests, in which the guest was the host's own atom in a shaken supercell, the resistance came within 1.5% of the clean boundary's, and our margin for a real change is twice that. Without the refined run, what the guests add in the main method moved by a median 0.2% of the clean boundary's resistance, and by at most 3%, in 51 cells of 19 cases. A null test at copper's coherent twin was then 3.6% off, so without that run the margin is 7% at a boundary that reflects under a tenth.", "lab_check": "We found no usable measurement of what a known amount of an impurity adds to a boundary's resistance. On elemental metals' clean boundaries this method missed its lab check, as in earlier studies, since real polycrystals resisted up to several times as much.", "the_dilute_site": {"about": "In r²SCAN, PBEsol and RPBE, on r²SCAN's structures, scaled to each method's lattice, at a fixed length and at 0 K. A negative energy favours the boundary over the guest's lowest site in the bulk. In 20 tests, twice the area moved such an energy by about 0.04 eV on average (3 to 6% of the mean size), and by 0.2 eV at most. The lab check above isn't of these energies.", "sort": "an added atom", "distance_from_the_boundary's_plane_A": 0.54, "segregation_energy_eV": {"r²SCAN": -3.41, "PBEsol": -3.4, "RPBE": -3.1}}, "by_coverage": [{"guests_per_nm2": 1.63, "guests'_spacing_along_their_rows_and_between_those_A": [8.2, 7.5], "doubts": ["Some of these results are doubtful; see the notes after them."], "results": {"r²SCAN": {"specific_resistance_fOhm_m2": 0.792, "conductance_per_fOhm_m2": 0.6243, "perfect_crystal's_ballistic_conductance_per_fOhm_m2": 1.23, "percent_of_channels_reflected": 49.4, "program's_estimate_of_the_k_sum's_error_in_the_conductance_percent": 0.8}, "PBEsol": {"specific_resistance_fOhm_m2": 0.763, "conductance_per_fOhm_m2": 0.6455, "perfect_crystal's_ballistic_conductance_per_fOhm_m2": 1.27, "percent_of_channels_reflected": 49.2, "program's_estimate_of_the_k_sum's_error_in_the_conductance_percent": 0.8}, "LAK": {"specific_resistance_fOhm_m2": 0.831, "conductance_per_fOhm_m2": 0.5984, "perfect_crystal's_ballistic_conductance_per_fOhm_m2": 1.19, "percent_of_channels_reflected": 49.7, "program's_estimate_of_the_k_sum's_error_in_the_conductance_percent": 0.7}}, "clean_boundary's_specific_resistance_fOhm_m2": {"r²SCAN": 0.851, "PBEsol": 0.82, "LAK": 0.897}, "added_resistance_fOhm_m2": {"r²SCAN": -0.059, "PBEsol": -0.057, "LAK": -0.065}, "added_as_percent_of_the_clean": {"r²SCAN": -7, "PBEsol": -7, "LAK": -7}, "agreement": "All 3 methods with a value have it lower the resistance, by 7%.", "in_r²SCAN": {"guest's_neighbours_within_1.25_times_its_shortest_bonds_A": {"Mo": [2.28, 2.28, 2.28, 2.28, 2.35, 2.36, 2.37]}, "widening_over_the_clean_boundary_A": 0.04, "grains'_slide_from_the_start_A": 0.06, "largest_change_in_a_distance_under_3.5_A_from_the_start_A": 0.02, "guest's_Bader_charge_e": -1.09}, "notes_on_the_results": {"doubts": ["In r²SCAN and PBEsol and LAK this cell or the clean one lacks the second, refined self-consistent run, so their difference is less sure."]}}, {"guests_per_nm2": 3.27, "guests'_spacing_along_their_rows_and_between_those_A": [4.5, 6.9], "doubts": ["Some of these results are doubtful; see the notes after them."], "results": {"r²SCAN": {"specific_resistance_fOhm_m2": 0.898, "conductance_per_fOhm_m2": 0.5861, "perfect_crystal's_ballistic_conductance_per_fOhm_m2": 1.24, "percent_of_channels_reflected": 52.6, "program's_estimate_of_the_k_sum's_error_in_the_conductance_percent": 0.7}, "PBEsol": {"specific_resistance_fOhm_m2": 0.848, "conductance_per_fOhm_m2": 0.6125, "perfect_crystal's_ballistic_conductance_per_fOhm_m2": 1.27, "percent_of_channels_reflected": 51.9, "program's_estimate_of_the_k_sum's_error_in_the_conductance_percent": 0.7}, "LAK": {"specific_resistance_fOhm_m2": 0.962, "conductance_per_fOhm_m2": 0.5559, "perfect_crystal's_ballistic_conductance_per_fOhm_m2": 1.2, "percent_of_channels_reflected": 53.5, "program's_estimate_of_the_k_sum's_error_in_the_conductance_percent": 0.8}}, "clean_boundary's_specific_resistance_fOhm_m2": {"r²SCAN": 0.851, "PBEsol": 0.82, "LAK": 0.897}, "added_resistance_fOhm_m2": {"r²SCAN": 0.047, "PBEsol": 0.028, "LAK": 0.066}, "added_as_percent_of_the_clean": {"r²SCAN": 6, "PBEsol": 3, "LAK": 7}, "agreement": "All 3 methods with a value have it raise the resistance, by 3% to 7%.", "in_r²SCAN": {"guest's_neighbours_within_1.25_times_its_shortest_bonds_A": {"Mo": [2.23, 2.23, 2.29, 2.29, 2.32, 2.36, 2.36]}, "widening_over_the_clean_boundary_A": 0.07, "grains'_slide_from_the_start_A": 0.11, "largest_change_in_a_distance_under_3.5_A_from_the_start_A": 0.39, "guest's_Bader_charge_e": -1.17}, "notes_on_the_results": {"doubts": ["In r²SCAN and PBEsol and LAK this cell or the clean one lacks the second, refined self-consistent run, so their difference is less sure."]}}], "the_boundary": {"about": "In r²SCAN, for the clean boundary in the periodic bicrystal. A bond joins atoms within 3.8 Å. An atom is disturbed if its neighbours lie, as a root mean square, over a tenth of the shortest bond from their places in either grain.", "lattice_constants_A": [3.151, 3.151, 3.151], "energy_J_m2": 2.155, "excess_volume_A3_per_A2": 0.3, "repeat's_area_A2": 30.6, "the_boundary's_plane_is": "no mirror or glide plane", "disturbed_atoms_per_nm2": 32.7, "net_bonds_missing_per_nm2": 13.1, "shortest_distances_A": {"bicrystal": {"Mo–Mo": 2.55}, "bulk": {"Mo–Mo": 2.73}}}, "structure_at_3.27_guests_per_nm2": {"guest's_place_among_the_atoms_between_counted_from_0": 21, "repeat_in_the_plane_A": [[4.4559, 0.0, 0.0], [0.0, 6.867, 0.0]], "lower_crystal": {"fills_the_heights_below_A": 4.011, "vectors_A": [[-4.4559, 0.0, 0.0], [0.0, -6.867, 0.0], [2.2279, 2.1685, 0.5111]], "atoms_A": [["Mo", 3.341, 3.523, 6.823]]}, "atoms_between_A": [["Mo", 1.113, 6.415, 4.266], ["Mo", 3.341, 1.72, 4.773], ["Mo", 1.113, 3.888, 5.289], ["Mo", 3.341, 6.059, 5.802], ["Mo", 1.113, 1.358, 6.311], ["Mo", 3.341, 3.521, 6.827], ["Mo", 1.113, 5.691, 7.328], ["Mo", 3.341, 0.987, 7.852], ["Mo", 1.113, 3.163, 8.359], ["Mo", 3.341, 5.334, 8.865], ["Mo", 1.114, 0.639, 9.386], ["Mo", 3.342, 2.804, 9.9], ["Mo", 1.114, 4.982, 10.371], ["Mo", 3.342, 0.273, 10.938], ["Mo", 1.114, 2.427, 11.426], ["Mo", 3.342, 4.658, 11.871], ["Mo", 1.114, 6.816, 12.462], ["Mo", 3.342, 1.981, 12.962], ["Mo", 1.114, 4.316, 13.32], ["Mo", 3.342, 6.374, 14.67], ["Mo", 3.342, 3.787, 14.679], ["B", 1.114, 6.246, 14.677], ["Mo", 1.114, 1.695, 14.679], ["Mo", 1.114, 4.32, 16.032], ["Mo", 3.343, 1.982, 16.394], ["Mo", 1.115, 6.817, 16.891], ["Mo", 3.343, 4.658, 17.483], ["Mo", 1.115, 2.427, 17.927], ["Mo", 3.343, 0.275, 18.414], ["Mo", 1.115, 4.983, 18.982], ["Mo", 3.343, 2.806, 19.455], ["Mo", 1.115, 0.644, 19.969], ["Mo", 3.343, 5.337, 20.491], ["Mo", 1.115, 3.165, 20.994], ["Mo", 3.343, 0.991, 21.499], ["Mo", 1.115, 5.694, 22.029], ["Mo", 3.343, 3.524, 22.527], ["Mo", 1.115, 1.363, 23.043], ["Mo", 3.343, 6.063, 23.557], ["Mo", 1.115, 3.887, 24.064]], "upper_crystal": {"fills_the_heights_above_A": 24.321, "vectors_A": [[4.4559, 0.0, 0.0], [0.0, 6.867, 0.0], [-2.2279, -2.1685, 0.5111]], "atoms_A": [["Mo", 1.115, 3.166, 20.998]]}}, "run_times": ["r²SCAN relaxation between two leads, in our DFT code (67 atoms): 13 s on one H200.", "r²SCAN relaxation of a bicrystal and its third vector, in our DFT code, 2 runs (108 to 109 atoms): 139 to 265 s each on 32 vCPUs (AMD EPYC 9755, Intel Xeon).", "r²SCAN relaxation between two leads, in our DFT code, 2 runs (68 to 135 atoms): 71 to 205 s each on 32 vCPUs (AMD EPYC, Intel Xeon).", "r²SCAN transmission in our DFT code, 2 runs (98 to 195 atoms): 112 to 178 s each on one H100.", "PBEsol transmission in our DFT code, 3 runs (97 to 195 atoms): 62 to 144 s each on one H100.", "LAK transmission in our DFT code, 2 runs (98 to 195 atoms): 134 to 270 s each on one H100.", "r²SCAN transmission in our DFT code (97 atoms): 1,720 s on 32 vCPUs (Intel Xeon).", "LAK transmission in our DFT code (97 atoms): 2,414 s on 32 vCPUs (Intel Xeon).", "r²SCAN relaxation of a bicrystal and its third vector, in our DFT code, 2 runs (54 to 55 atoms): 66 to 132 s each on 16 vCPUs (AMD EPYC, Intel Xeon 6975P-C)."]}